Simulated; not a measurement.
{"formula": "Sr4Sb3", "space_group": "I-43d", "property": "relaxed structure and formation energy", "method": {"name": "r²SCAN+rVV10", "program": "dft"}, "notes": ["A learned potential took the relaxation's first steps, and DFT finished it. No distortion of lower symmetry was looked for, except any that an order of spins or orbitals brings, so the crystal may be unstable against one.", "The values with spin–orbit coupling rest on a further run, with no atom moved. All the others leave it out.", "The hull is built from a list of measured and predicted phases of these elements, in the same method. Most of those were relaxed by a learned potential and then loosely by DFT, which in a few left the potential's cell as it was.", "The states at the Fermi level are averaged over about 0.1 eV.", "The formation energy is relative to fcc Sr (ferromagnetic in r²SCAN+rVV10, unlike the real metal; the moments lower that metal by about 8 meV per Sr atom) and rhombohedral Sb."], "caution": "Some of these results are doubtful; see the notes after them.", "values": {"formation_energy_eV_per_atom": -1.231, "energy_above_hull_meV_per_atom": 30, "cohesive_energy_eV_per_atom": 3.54, "band_gap_eV": 0.0, "states_at_fermi_level_per_eV_per_atom": 0.84, "unenhanced_sommerfeld_coefficient_mJ_per_K2_per_mol_of_atoms": 1.98, "density_g_per_cm3": 4.83, "volume_Å3_per_atom": 35.12, "magnetic_order": "none", "formation_energy_with_spin_orbit_eV_per_atom": -1.236, "band_gap_with_spin_orbit_eV": 0.0, "states_at_fermi_level_with_spin_orbit_per_eV_per_atom": 0.61, "dimensions_of_bonding": 3, "is_polar": false, "nearest_neighbours_Å": {"Sr–Sb": 3.33}, "neighbours": {"Sr": "6 Sb (3 at 3.33 and 3 at 3.55 Å) and 3 Sr at 3.81 Å", "Sb": "8 Sr (4 at 3.33 and 4 at 3.55 Å)"}, "lowest_mixture_of_other_formulas": [{"formula": "Sr5Sb4", "space_group": "Cmce", "share_of_atoms": 0.643, "formation_energy_eV_per_atom": -1.254, "structure_is_by_analogy": true}, {"formula": "Sr3Sb2", "space_group": "Pnma", "share_of_atoms": 0.357, "formation_energy_eV_per_atom": -1.257, "structure_is_by_analogy": true}], "energy_above_that_mixture_meV_per_atom": 24}, "structure": {"cell": {"a": 9.945}, "sites": [["Sr", "16c", 0.0731, 0.0731, 0.0731], ["Sb", "12a", 0.375, 0, 0.25]], "relaxed_in": "r²SCAN+rVV10", "before_relaxation": {"source": "a calculated one, made by putting other elements into a structure from the Materials Project or the Crystallography Open Database and relaxing it with the learned potential PET-OMat", "space_group": "I-43d", "cell": {"a": 10.031}, "sites": [["Sr", "16c", 0.072, 0.072, 0.072], ["Sb", "12a", 0.375, 0, 0.25]]}}, "notes_on_the_results": {"notes": ["The crystal lies 30 meV per atom above another structure of this formula, one from OQMD in space group Pbam. That structure has a formation energy of −1.261 eV per atom and 35.8 Å³ per atom, and is listed with 56 atoms in its primitive cell. On its own mesh of k-points, that structure's gap is 0.5 eV in r²SCAN+rVV10 (a full calculation, which looks between those k-points, may find it up to 1 eV narrower, or closed).", "The relaxed crystal is itself among the listed phases, one built by analogy with a form of Sr₄Bi₃.", "No lower state came from starting with parallel or opposed spins.", "Spin–orbit coupling's change in the states at the Fermi level is so large that it may come from a sharp peak in the density of states, and is then unreliable."], "on_the_method": {"known_error": "On compounds with a large volume per atom in our tests, it missed measured formation enthalpies by 0.06 eV per atom and volumes by 1.7% on average. Its competing phases and elements may have used any of our builds. Put on one zero, their energies agreed within 0.13 meV per atom in nine of ten, but about one magnetic run in fifty ended in another state."}}, "run_times": {"relaxation_and_ground_state": ["The learned potential PET-MAD, first guess at the structure, which DFT may not use (14 atoms): 14 s on 4 vCPUs (Intel Xeon).", "r²SCAN+rVV10 single point, 4 runs (14 atoms): from 14 s (4×4×4 k-mesh, light settings) to 38 s (4×4×4 k-mesh, spin-polarised, light settings) on 4 vCPUs (Intel Xeon), summing to 1.8 min.", "r²SCAN+rVV10 single point, 4 runs (spin-polarised, light settings): from 8 s (14 atoms, 4×4×4 k-mesh) to 33 s (28 atoms, 32 k-points) on 16 vCPUs, summing to 79 s.", "r²SCAN+rVV10 relaxation, 2 runs (14 atoms): 7 s (6×6×6 k-mesh, 2 steps) and 15 s (5×5×5 k-mesh, 5 steps) on 16 vCPUs.", "r²SCAN+rVV10 single point with band energies, 2 runs (14 atoms, 5×5×5 k-mesh, bands at 29 k-points): 19 to 24 s each on 16 vCPUs (Intel Xeon).", "r²SCAN+rVV10 single point with density of states (14 atoms, 32 k-points, 256-point k-mesh for the density of states): 43 s on 4 vCPUs (Intel Xeon).", "r²SCAN+rVV10+SOC single point with density of states (14 atoms, 32 k-points, 256-point k-mesh for the density of states): 19 s on 16 vCPUs (AMD EPYC).", "Together these used 54 vCPU-minutes."]}}